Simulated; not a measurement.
{"formula": "GaAlAs2", "space_group": "P-4m2", "property": "a dopant's or impurity's charge states, levels and formation energy", "of": {"defect": "Li on Al's site"}, "series": ["Guests on Al's site in GaAlAs2 (P-4m2)", "Li on Al's site in different crystals"], "results": {"r²SCAN": {"method": {"name": "r²SCAN supercell at one k-point, searched from several starting structures in PBEsol, corrected for its size, and set against HSE06's band edges, with the energies of the states that are stable or nearly so from a larger supercell of 96 atoms at four k-points", "program": "VASP 6.6.1 for the supercells and the alignment of the band edges, and our DFT code for the host's permittivities, gap in HSE06 and competing phases, with our own scripts for the search, the relaxations and the size correction", "known_error": "As it's run here, against 16 measured levels of s and p elements on a site (12 in Si or Ge), this method was 0.09 eV off on average, or 7% of the gap (34% at worst), where guessing mid-gap is 31% off. That passed our mark. It gave no value for 2 more. The tests of the method as it's run here weren't blind: the calculation, and our rules for which values count, were refined after results on those cases had been seen, though nothing was fitted to them. Formation energies were checked only for 8 interstitial 3d metals in Si, and were 0.43 eV (16%) from measured ones on average, and mostly too low.", "formation_energies": "They are VASP's, all lowered by 0.01 eV, which is our DFT code's difference from it on single points at a charge of −2, each with its own elements. That is because VASP's PAW files here are lighter."}, "values": {"host_band_gap_in_HSE06_eV": 1.85, "stable_charges": [0, -1, -2], "further_charges_may_be_stable": true, "transition_levels": [{"charges": "0/-1", "above_valence_band_eV": 0.09, "below_conduction_band_eV": 1.76, "kind": "probably a shallow acceptor"}, {"charges": "-1/-2", "above_valence_band_eV": 0.42, "below_conduction_band_eV": 1.43}], "formation_energy_with_fermi_level_at_valence_band_top_eV": {"0": 2.52, "-1": 2.61, "-2": 3.02}, "formation_energy_with_fermi_level_in_mid_gap_eV": 1.18, "growth_for_these_energies": {"favours_the_defect": "most", "chemical_potentials_from_elements_at_0_K_eV": {"Li": -1.24, "Al": -1.24}, "in_equilibrium_with": ["solid LiAs₇ (structure by analogy)", "solid AlAs from the Materials Project", "solid Li₃AlAs₂ (structure from our own calculations)"]}, "unpaired_electrons": {"0": 0, "-1": 1, "-2": 0}}, "bader_charges": {"method": "Bader's partition of r²SCAN's density in our DFT code, on VASP's structures and spins, in units of e. They are usually much smaller than formal charges.", "by_the_cell's_charge": {"0": {"guest": 0.85, "atom_that_it_replaces": 2.11, "nearest_neighbours": [{"element": "As", "count": 4, "mean_charge": -1.19, "in_the_perfect_crystal": -1.45}]}, "−1": {"guest": 0.85, "atom_that_it_replaces": 2.11, "nearest_neighbours": [{"element": "As", "count": 4, "mean_charge": -1.24, "in_the_perfect_crystal": -1.45}]}, "−2": {"guest": 0.85, "atom_that_it_replaces": 2.11, "nearest_neighbours": [{"element": "As", "count": 4, "mean_charge": -1.3, "in_the_perfect_crystal": -1.45}]}}}, "second_code": {"method": "Our DFT code repeated the stable states in r²SCAN as single points on VASP's structures and spins, with its own PAW files and its own energies of the elements. It then searched each for a lower electronic state, with the spin free and the atoms held. The structures, the band edges, any change in a larger supercell and any hydrogen-like estimate are taken from the first calculation, so those aren't checked.", "levels_above_valence_band": {"(0/−1)": {"VASP_eV": 0.09, "dft_eV": 0.09, "difference_as_percent_of_the_gap": -0.2}, "(−1/−2)": {"VASP_eV": 0.42, "dft_eV": 0.41, "difference_as_percent_of_the_gap": -0.5}}, "formation_energy_from_the_elements_in_mid_gap": {"VASP_eV": 1.2, "dft_eV": 1.18, "difference_as_percent": -1.1}, "search_by_charge": {"0": "It found no state more than 0.05 eV lower.", "−1": "It found no state more than 0.05 eV lower.", "−2": "It found no state more than 0.05 eV lower."}}}, "HSE06": {"method": {"name": "HSE06 supercell at one k-point, with the atoms relaxed from where r²SCAN left them after a search in PBEsol, and corrected for its size, with r²SCAN's changes of energy in a larger supercell of 96 atoms at four k-points", "program": "Our DFT code, after the semilocal runs in VASP 6.6.1, with our own scripts for the search, the relaxations and the size correction", "known_error": "As it's run here, against 18 measured levels of s and p elements on a site (13 in Si or Ge), this method was 0.08 eV off on average, or 9% of the gap (36% at worst), and mostly too high, where guessing mid-gap is 32% off. That passed our mark. The tests of the method as it's run here weren't blind: the calculation, and our rules for which values count, were refined after results on those cases had been seen, though nothing was fitted to them."}, "values": {"host_band_gap_eV": 1.85, "stable_charges": [0, -1, -2], "further_charges_may_be_stable": true, "transition_levels": [{"charges": "0/-1", "above_valence_band_eV": 0.15, "below_conduction_band_eV": 1.69, "doubt": "Its hole may be widely spread, which in so small a cell makes it too deep"}, {"charges": "-1/-2", "above_valence_band_eV": 0.5, "below_conduction_band_eV": 1.35, "doubt": "Its hole may be widely spread, which in so small a cell makes it too deep"}]}}, "DD-RSH-CAM": {"method": {"name": "DD-RSH-CAM supercell at one k-point, with the atoms relaxed from where r²SCAN left them after a search in PBEsol, and corrected for its size, with r²SCAN's changes of energy in a larger supercell of 96 atoms at four k-points", "program": "Our DFT code, after the semilocal runs in VASP 6.6.1, with our own scripts for the search, the relaxations and the size correction", "known_error": "As it's run here, against 16 measured levels of s and p elements on a site (13 in Si or Ge), this method was 0.10 eV off on average, or 10% of the gap (42% at worst), and mostly too high, where guessing mid-gap is 31% off. That passed our mark. It gave no value for 2 more. The tests of the method as it's run here weren't blind: the calculation, and our rules for which values count, were refined after results on those cases had been seen, though nothing was fitted to them."}, "values": {"host_band_gap_eV": 2.01, "stable_charges": [0, -1, -2], "further_charges_may_be_stable": true, "transition_levels": [{"charges": "0/-1", "above_valence_band_eV": 0.24, "below_conduction_band_eV": 1.77, "doubt": "Its hole may be widely spread, which in so small a cell makes it too deep"}, {"charges": "-1/-2", "above_valence_band_eV": 0.59, "below_conduction_band_eV": 1.42, "doubt": "Its hole may be widely spread, which in so small a cell makes it too deep"}]}}}, "agreement": "The functionals r²SCAN, HSE06 and DD-RSH-CAM agree that this defect can turn negative (an acceptor level), and that it is stable at a charge of 0, −1 and −2. A level counts here however deep it is, and needn't dope the crystal. Further charges may be stable in each. Of the levels that can be compared, (0/−1) differs most: r²SCAN, HSE06 and DD-RSH-CAM put it 5%, 8% and 12% of the way up their gaps, and differ by 7% of the gap. These results aren't independent: the hybrids start from r²SCAN's structures and spins, or from each other's, and try no other charge, and r²SCAN takes HSE06's band edges.", "formation_energy_from_the_elements_in_mid_gap": {"about": "The guest comes from its element at 0 K, and any atom that it replaces returns to its own, so no compound limits their chemical potentials. The Fermi level is in the middle of HSE06's gap, and each method has its own lowest charge there. The elements have r²SCAN's structures and magnetic orders in each method, but for weak moments and moves worth under 0.05 eV, and any change that r²SCAN found in a larger supercell is added in each. Unless it's noted otherwise, the r²SCAN and rev-vdW-DF2 values are VASP's, shifted by our DFT code's difference from it on single points in r²SCAN. The HSE06 value comes from the same code and supercells as its levels, with no dispersion forces. The rev-vdW-DF2 value comes from single points in VASP on r²SCAN's structures and spins, at each charge within 0.5 eV of the lowest in r²SCAN. HSE06's and rev-vdW-DF2's formation energies haven't been checked against measurements.", "r²SCAN": {"program": "VASP, shifted towards our DFT code", "charge": -2, "energy_eV": 1.18}, "HSE06": {"program": "our DFT code", "charge": -2, "energy_eV": 1.33, "by_charge_with_fermi_level_at_valence_band_top_eV": {"0": 2.52, "−1": 2.67, "−2": 3.17}}, "rev-vdW-DF2": {"program": "VASP, shifted towards our DFT code", "charge": -2, "energy_eV": 1.02}, "agreement": {"on_the_sign": "they agree", "spread_eV": 0.31, "spread_as_percent_of_the_mean_size": 26}}, "explaining_quantities": {"about": "These are for the first supercell, and the charges that came out stable, except those whose energy is only an estimate. Each functional relaxes from the last one's structure, and stops once it's predicted to gain under 8 meV more (16 in r²SCAN, after its first step), so distances may be a few hundredths of an Å off its own minimum, or still the last one's. One k-point can split bonds that should be equal, by as much as 6% for a soft centre in a narrow gap, and so a splitting of that size doesn't show a real distortion. A guest's move off its site may be false too. Orbitals are Kohn–Sham ones at the supercell's one k-point, which misses the band edges, and count from that functional's own valence-band top with no correction for the cell's charge, so they aren't transition levels. The nearest atoms needn't all be bonded.", "host_band_edges_on_r²SCAN's_structure_with_the_mean_potentials_aligned": {"r²SCAN": {"valence_band_top_eV": 0.0, "conduction_band_bottom_eV": 1.45}, "HSE06": {"valence_band_top_eV": -0.2, "conduction_band_bottom_eV": 1.65}}, "host_static_permittivity_in_r²SCAN_principal_values": [11.8, 11.8, 11.8], "r²SCAN": {"moments_and_shares": "within VASP's atomic spheres", "nearest_atoms_of_the_replaced_atom_Å": {"As": [2.45, 2.45, 2.46, 2.45]}, "by_charge": {"0": {"nearest_atoms_Å": {"As": [2.39, 2.4, 2.49, 2.5]}, "guest_off_its_site_Å": 0.02, "largest_move_of_a_host_atom_Å": 0.07, "the_cell's_moment_μB": 0, "highest_filled_orbital": {"eV": -0.16, "percent_on_the_guest": 2}, "lowest_empty_orbital": {"eV": 0.15, "percent_on_the_guest": 1}}, "-1": {"nearest_atoms_Å": {"As": [2.42, 2.42, 2.45, 2.47]}, "guest_off_its_site_Å": 0.0, "largest_move_of_a_host_atom_Å": 0.07, "the_cell's_moment_μB": 1, "moment_on_the_guest_μB": 0.01, "highest_filled_orbital": {"eV": 0.06, "percent_on_the_guest": 1}, "lowest_empty_orbital": {"eV": 0.23, "percent_on_the_guest": 2}}, "-2": {"nearest_atoms_Å": {"As": [2.41, 2.42, 2.43, 2.44]}, "guest_off_its_site_Å": 0.02, "largest_move_of_a_host_atom_Å": 0.07, "the_cell's_moment_μB": 0, "highest_filled_orbital": {"eV": 0.16, "percent_on_the_guest": 2}, "lowest_empty_orbital": {"eV": 2.22, "percent_on_the_guest": 0}}}}, "HSE06": {"moments_and_shares": "Hirshfeld's and Voronoi's, in our DFT code", "nearest_atoms_of_the_replaced_atom_Å": {"As": [2.45, 2.45, 2.46, 2.45]}, "by_charge": {"0": {"no_atom_moved_in_this_functional": true, "nearest_atoms_Å": {"As": [2.39, 2.4, 2.49, 2.5]}, "guest_off_its_site_Å": 0.02, "largest_move_of_a_host_atom_Å": 0.07, "the_cell's_moment_μB": 0, "highest_filled_orbital": {"eV": -0.2, "percent_on_the_guest": 5}, "lowest_empty_orbital": {"eV": 0.33, "percent_on_the_guest": 3}}, "-1": {"no_atom_moved_in_this_functional": true, "nearest_atoms_Å": {"As": [2.42, 2.42, 2.45, 2.47]}, "guest_off_its_site_Å": 0.0, "largest_move_of_a_host_atom_Å": 0.07, "the_cell's_moment_μB": 1, "moment_on_the_guest_μB": 0.02, "highest_filled_orbital": {"eV": 0.0, "percent_on_the_guest": 2}, "lowest_empty_orbital": {"eV": 0.43, "percent_on_the_guest": 4}}, "-2": {"no_atom_moved_in_this_functional": true, "nearest_atoms_Å": {"As": [2.41, 2.42, 2.43, 2.44]}, "guest_off_its_site_Å": 0.02, "largest_move_of_a_host_atom_Å": 0.07, "the_cell's_moment_μB": 0, "highest_filled_orbital": {"eV": 0.11, "percent_on_the_guest": 3}, "lowest_empty_orbital": {"eV": 2.58, "percent_on_the_guest": 1}}}}, "DD-RSH-CAM": {"moments_and_shares": "Hirshfeld's and Voronoi's, in our DFT code", "nearest_atoms_of_the_replaced_atom_Å": {"As": [2.45, 2.45, 2.45, 2.45]}, "by_charge": {"0": {"nearest_atoms_Å": {"As": [2.38, 2.39, 2.49, 2.5]}, "guest_off_its_site_Å": 0.02, "largest_move_of_a_host_atom_Å": 0.08, "the_cell's_moment_μB": 0, "highest_filled_orbital": {"eV": -0.19, "percent_on_the_guest": 5}, "lowest_empty_orbital": {"eV": 0.49, "percent_on_the_guest": 3}}, "-1": {"nearest_atoms_Å": {"As": [2.41, 2.41, 2.45, 2.48]}, "guest_off_its_site_Å": 0.0, "largest_move_of_a_host_atom_Å": 0.07, "the_cell's_moment_μB": 1, "moment_on_the_guest_μB": 0.02, "highest_filled_orbital": {"eV": 0.02, "percent_on_the_guest": 2}, "lowest_empty_orbital": {"eV": 0.6, "percent_on_the_guest": 4}}, "-2": {"nearest_atoms_Å": {"As": [2.41, 2.41, 2.42, 2.43]}, "guest_off_its_site_Å": 0.02, "largest_move_of_a_host_atom_Å": 0.08, "the_cell's_moment_μB": 0, "highest_filled_orbital": {"eV": 0.12, "percent_on_the_guest": 4}, "lowest_empty_orbital": {"eV": 2.66, "percent_on_the_guest": 1}}}}}, "structure": {"host": {"relaxed_in": "r²SCAN", "relaxed_by": "our DFT code", "cell": {"a": 4.014, "c": 5.669}, "sites": [["Ga", "1a", 0, 0, 0], ["Al", "1c", 0.5, 0.5, 0.5], ["As", "2g", 0, 0.5, 0.2507]], "starting_structure": "an ordered model of a disordered alloy, made by putting other elements into a structure from the Materials Project or the Crystallography Open Database and relaxing it with the learned potential PET-OMat"}, "defect_in_r²SCAN": {"supercell_vectors_Å": [[-4.014, -8.028, -5.669], [4.014, -8.028, 5.669], [-8.028, 4.014, 5.669]], "the_16_nearest_atoms_from_the_guest_by_charge_Å": {"0": [["As", 1.98, -0.01, -1.35], ["As", -1.98, -0.02, -1.35], ["As", 0.0, 2.0, 1.49], ["As", 0.0, -2.01, 1.48], ["Al", 0.0, 3.95, 0.01], ["Ga", 2.03, 1.93, -2.81], ["Ga", -2.03, 1.93, -2.81], ["Al", 0.01, -3.98, 0.02], ["Ga", 2.04, -1.97, -2.81], ["Ga", -2.03, -1.96, -2.82], ["Al", 3.99, -0.01, -0.02], ["Al", -4.0, -0.01, -0.04], ["Ga", -1.99, 2.01, 2.85], ["Ga", 1.99, 2.02, 2.85], ["Ga", -1.99, -2.03, 2.85], ["Ga", 1.98, -2.04, 2.85]], "-1": [["As", -1.98, 0.0, -1.38], ["As", 1.98, 0.01, -1.39], ["As", -0.01, -1.99, 1.43], ["As", 0.0, 2.01, 1.44], ["Al", 0.01, -3.97, 0.02], ["Al", -0.01, 3.98, 0.0], ["Al", 3.99, 0.01, -0.05], ["Ga", -2.03, -1.95, -2.83], ["Ga", -2.04, 1.95, -2.83], ["Ga", 2.04, -1.95, -2.82], ["Ga", 2.03, 1.95, -2.83], ["Al", -3.99, 0.0, -0.06], ["Ga", 1.97, -2.03, 2.82], ["Ga", -1.98, 2.03, 2.82], ["Ga", -1.98, -2.02, 2.83], ["Ga", 1.98, 2.04, 2.83]], "-2": [["As", 0.0, -1.98, 1.38], ["As", 0.01, 1.99, 1.38], ["As", -1.98, 0.0, -1.41], ["As", 1.98, 0.01, -1.42], ["Ga", -1.95, 2.04, 2.79], ["Ga", -1.96, -2.02, 2.8], ["Ga", 1.95, -2.04, 2.8], ["Al", 0.0, -3.97, 0.03], ["Al", 3.98, 0.02, -0.06], ["Al", -0.02, 3.98, 0.03], ["Al", -3.98, 0.0, -0.07], ["Ga", 1.95, 2.06, 2.8], ["Ga", -2.04, -1.95, -2.83], ["Ga", -2.04, 1.95, -2.83], ["Ga", 2.02, 1.96, -2.84], ["Ga", 2.04, -1.95, -2.83]]}}}, "notes": {"on all the methods": ["Charges from 0 to −2 were calculated, in a supercell of 48 atoms whose images lie 10.6 Å apart. There, at one mean-value k-point, away from Γ, VASP relaxed 30 defect structures with PBEsol, and then, with r²SCAN, the best at each charge that the defect held. A relaxation stops, often at its first step in the second functional, once it is predicted to gain under 4 meV more in the first or 8 meV in the second (16 after its first step), and that gain is counted. One that runs out of steps may have up to 50 meV left. The size correction (after Kumagai and Oba) uses a static permittivity of 11.8. Of the structures in PBEsol, 20 began from random distortions, at charges of 0, −1 and −2, and seven of these came to no usable end. Where PBEsol left other forms near the best there, the lowest few were relaxed in r²SCAN too. That stage found no clearly lower state that is counted.", "No run was made at a positive charge, since the search stops where PBEsol shows no level of the defect's own for more holes, so such a state isn't ruled out.", "This Li has no valence electron left to give once the defect's charge is −2, so at 0 the further holes are on the host's atoms.", "Only the nearest neighbours are listed, so longer bonds may be left out.", "Every value leaves out spin–orbit coupling, which in r²SCAN narrows the host's gap by 0.10 eV (7%).", "The host was relaxed with its symmetry kept. On a coarser k-mesh that both codes took, VASP's gap with the supercell's PAW files differs from our DFT code's in HSE06 by −0.003 eV (−0.2%), and in DD-RSH-CAM by −0.003 eV (−0.2%).", "DD-RSH-CAM's share of exact exchange comes from the electronic permittivity in r²SCAN, and wasn't made self-consistent. Fitted to the screening in the random-phase approximation on r²SCAN's bands, its inverse range is 1.20 Å⁻¹.", "The search can still miss a lower structure. In 91 settled defects of a random sample, twelve further random starting structures at each charge that they held lowered the least energy at some Fermi level by over 0.1 eV in 11, in r²SCAN's first supercell. The median of those falls was 0.4 eV (17% of the gap), and the largest 1.9 eV. Counting unstable charges too, 27 of 424 states fell by over 0.1 eV. This record's values include no such further random structures.", "To scale any error here, 0.1 eV is 5.4% of this crystal's gap in HSE06. The tests and other runs of ours that the methods' notes cite mostly used earlier builds of the programs."], "on r²SCAN": ["Aligned by the mean electrostatic potential, HSE06's valence-band top lies 0.20 eV below r²SCAN's, and its conduction-band bottom 0.19 eV above r²SCAN's, whose gap is 1.45 eV with the supercell's settings. Unless it is said below, a deep level stays put while those edges move, so its depth changes by that edge's shift.", "With r²SCAN, VASP also relaxed the states that are stable or nearly so in a larger supercell, of 96 atoms whose images lie 13.9 Å apart, and corrected them likewise. That changed their energies by +0.21 eV at 0, +0.09 eV at −1 and −0.01 eV at −2. In that cell they and the perfect crystal were last relaxed with four k-points in place of one, which by itself changed their energies by up to 0.01 eV, except that a state with a trapped or a widely spread carrier kept one, and takes that change from a state without it. The results include those changes, while the structures and the relaxation that follows a capture are the first cell's. Any other charge takes the change of the nearest one that was repeated. Counting from the valence-band top, the first cell alone gave (0/−1) at 0.20 eV; (−1/−2) at 0.52 eV. A still larger cell might move (0/−1) and (−1/−2) by up to as much again, either way.", "At a charge of 0 and −1 the hole has a wide orbital made of the band's own states, so that hole's energy is counted from the valence-band top, and moves with it from r²SCAN to HSE06.", "At a charge of −2, it has 4 As at 2.43 Å, where Al had 4 As at 2.45 Å. At a charge of −1, with one unpaired electron and 31% of the atoms' spin on two As, it has 4 As at 2.42 to 2.47 Å, where Al had 4 As at 2.45 Å. At a charge of 0, it has 4 As at 2.39 to 2.50 Å, where Al had 4 As at 2.45 Å.", "These energies put the crystal 4 meV per atom above its competing phases of other formulas, which is within the functional's error, so it is taken as level with them, which narrows the chemical potentials' range or fixes them.", "The following capture's numbers are only for information, and aren't settled, since a carrier has a wide orbital, which so small a cell confines. At a charge of −1 the defect can capture an electron from the conduction-band bottom, which frees 1.43 eV. The atoms then move, by 0.9 amu^½ Å in mass-weighted distance, and give 0.09 eV to phonons, so the emission peaks at 1.34 eV. Of that relaxation, 0.04 eV is the correction for the cell's size, mostly for the ions' polarisation beyond it. The motion and its forces are only those within the cell. They relax too little within the cell for the phonons' energy to be told from noise, but by a classical estimate the band is 0.16 eV wide at half its height at 300 K. As it came, that energy is 37 meV, for a Huang–Rhys factor of 2.5, which is only for information. The two states' parabolas cross 4.9 eV up, which is the classical barrier to capture without light. Any error in HSE06's gap passes into these energies.", "With the Fermi level less than 0.33 eV below the conduction-band bottom its energy is below zero, so it would form until it had pushed the Fermi level back.", "The level (0/−1) is probably shallow, since nearly all of its depth is the correction for the cell's size.", "The chemical potentials rest on energies at 0 K in r²SCAN, by our DFT code, of the elements, the host and any competing phases, each relaxed within its symmetry and searched for lower magnetic states in small cells. Those phases were picked from lists of known and predicted crystals by earlier calculations and learned potentials' estimates, so one may have been missed. Unmeasured cells that seem to be only the host with a little of the guest weren't counted.", "The potentials depend on a compound of which our lists have no measured structure. If it isn't really so stable, the defect would usually cost less."], "on HSE06": ["Our DFT code then relaxed the perfect cell and four of the defect's structures in HSE06, on the same lattice. The perfect cell's atoms hardly moved. The valence-band top and the gap of 1.85 eV are HSE06's by our DFT code for the crystal's own cell, whose atoms were relaxed likewise, but on a k-mesh and with its symmetry kept. That hardly changed the gap.", "A carrier is widely spread in the hybrid. In so small a cell such a hole's exchange with itself and the size correction tend to make its level too deep, and it may really be shallow.", "At each structure's end our DFT code searched for a lower electronic state, with the net spin free. The atoms were held in that search, so it can miss a state that is lower only once they have moved. For the states that count it found none more than 0.03 eV lower.", "With r²SCAN, VASP also relaxed the states that are stable or nearly so in a larger supercell, of 96 atoms whose images lie 13.9 Å apart, and corrected them likewise. That changed their energies by +0.21 eV at 0, +0.09 eV at −1 and −0.01 eV at −2. In that cell they and the perfect crystal were last relaxed with four k-points in place of one, which by itself changed their energies by up to 0.01 eV, except that a state with a trapped or a widely spread carrier kept one, and takes that change from a state without it. HSE06 wasn't run in that cell, and its energies at those charges are given the same changes. A still larger cell might move a level by up to as much again, either way. Any other charge takes the change of the nearest one that was repeated.", "As the Fermi level rises through the gap, the defect's charge goes from 0 to −1, then −2. (0/−1) lies 0.15 eV above the valence-band top and 1.69 eV below the conduction-band bottom. (−1/−2) lies 0.50 eV above the valence-band top and 1.35 eV below the conduction-band bottom. No positive state was found to be stable in the gap.", "Counting from the valence-band top, the study from r²SCAN's energies, in the same gap, has (0/−1) at 0.09 eV; (−1/−2) at 0.42 eV.", "At a charge of −2, it has 4 As at 2.43 Å, where Al had 4 As at 2.45 Å. At a charge of −1, with one unpaired electron and 33% of the atoms' spin on two As, it has 4 As at 2.42 to 2.47 Å, where Al had 4 As at 2.45 Å. At a charge of 0, it has 4 As at 2.39 to 2.50 Å, where Al had 4 As at 2.45 Å.", "The defect's own relaxation in HSE06 gained 0.00 eV at 0, 0.00 eV at −1 and 0.00 eV at −2. At a charge of 0 and −1 a carrier has a wide orbital, which in so small a cell gains up to 0.12 eV too much by exchange with itself, so it may be bound that much less.", "The following capture's numbers are only for information, and aren't settled, since a carrier has a wide orbital, which so small a cell confines. At a charge of −1 the defect can capture an electron from the conduction-band bottom, which frees 1.35 eV. The atoms then move, by 0.9 amu^½ Å in mass-weighted distance, and give 0.10 eV to phonons, so the emission peaks at 1.25 eV. Of that relaxation, 0.04 eV is the correction for the cell's size, mostly for the ions' polarisation beyond it. The motion and its forces are only those within the cell. They relax too little within the cell for the phonons' energy to be told from noise, but by a classical estimate the band is 0.17 eV wide at half its height at 300 K. As it came, that energy is 36 meV, for a Huang–Rhys factor of 2.7, which is only for information. The two states' parabolas cross 4.0 eV up, which is the classical barrier to capture without light. Any error in HSE06's gap passes into these energies."], "on DD-RSH-CAM": ["Our DFT code then relaxed the perfect cell and four of the defect's structures in DD-RSH-CAM, on the same lattice. The perfect cell's atoms moved by up to 0.01 Å, which gained 0.01 eV, and the defect's structures were given the same moves beforehand. The valence-band top and the gap of 2.01 eV are DD-RSH-CAM's by our DFT code for the crystal's own cell, whose atoms were relaxed likewise, but on a k-mesh and with its symmetry kept. That narrowed the gap by 0.01 eV. DD-RSH-CAM's share of exact exchange falls from 100% at short range to 10% at long range, which is the inverse of the crystal's electronic permittivity, and is half way between at 0.4 Å.", "A carrier is widely spread in the hybrid. In so small a cell such a hole's exchange with itself and the size correction tend to make its level too deep, and it may really be shallow.", "At each structure's end our DFT code searched for a lower electronic state, with the net spin free. The atoms were held in that search, so it can miss a state that is lower only once they have moved. For the states that count it found none more than 0.03 eV lower.", "With r²SCAN, VASP also relaxed the states that are stable or nearly so in a larger supercell, of 96 atoms whose images lie 13.9 Å apart, and corrected them likewise. That changed their energies by +0.21 eV at 0, +0.09 eV at −1 and −0.01 eV at −2. In that cell they and the perfect crystal were last relaxed with four k-points in place of one, which by itself changed their energies by up to 0.01 eV, except that a state with a trapped or a widely spread carrier kept one, and takes that change from a state without it. DD-RSH-CAM wasn't run in that cell, and its energies at those charges are given the same changes. A still larger cell might move a level by up to as much again, either way. Any other charge takes the change of the nearest one that was repeated.", "As the Fermi level rises through the gap, the defect's charge goes from 0 to −1, then −2. (0/−1) lies 0.24 eV above the valence-band top and 1.77 eV below the conduction-band bottom. (−1/−2) lies 0.59 eV above the valence-band top and 1.42 eV below the conduction-band bottom. No positive state was found to be stable in the gap.", "Counting from the valence-band top, the study from r²SCAN's energies, in HSE06's gap of 1.8 eV, has (0/−1) at 0.09 eV; (−1/−2) at 0.42 eV. That puts (0/−1) 1.76 eV and (−1/−2) 1.43 eV below HSE06's conduction-band bottom.", "At a charge of −2, it has 4 As at 2.42 Å, where Al had 4 As at 2.45 Å. At a charge of −1, with one unpaired electron and 34% of the atoms' spin on two As, it has 4 As at 2.41 to 2.48 Å, where Al had 4 As at 2.45 Å. At a charge of 0, it has 4 As at 2.38 to 2.50 Å, where Al had 4 As at 2.45 Å.", "The defect's own relaxation in DD-RSH-CAM gained 0.00 eV at 0, 0.00 eV at −1 and 0.00 eV at −2. At a charge of 0 and −1 a carrier has a wide orbital, which in so small a cell gains up to 0.19 eV too much by exchange with itself, so it may be bound that much less.", "The following capture's numbers are only for information, and aren't settled, since a carrier has a wide orbital, which so small a cell confines. At a charge of −1 the defect can capture an electron from the conduction-band bottom, which frees 1.42 eV. The atoms then move, by 1.2 amu^½ Å in mass-weighted distance, and give 0.11 eV to phonons, so the emission peaks at 1.32 eV. Of that relaxation, 0.04 eV is the correction for the cell's size, mostly for the ions' polarisation beyond it. The motion and its forces are only those within the cell. They relax too little within the cell for the phonons' energy to be told from noise, but by a classical estimate the band is 0.17 eV wide at half its height at 300 K. As it came, that energy is 36 meV, for a Huang–Rhys factor of 2.9, which is only for information. The two states' parabolas cross 4.1 eV up, which is the classical barrier to capture without light. Any error in DD-RSH-CAM's gap passes into these energies."]}, "run_times": ["HSE06 single point, with a search for lower states, in our DFT code, 2 runs (48 atoms): 53 to 129 s each on 8 vCPUs (AMD EPYC).", "HSE06 relaxation, with a search for lower states, in our DFT code, 5 runs (48 atoms): 133 to 644 s each on 8 vCPUs (AMD EPYC).", "HSE06 band edges of the host in our DFT code (4 atoms): 5 s on 16 vCPUs (AMD EPYC).", "HSE06 relaxation of the host's own cell in our DFT code (4 atoms): 9 s on 8 vCPUs (AMD EPYC).", "HSE06 band edges of the host in our DFT code (4 atoms): 15 s on 8 vCPUs (Intel Xeon).", "DD-RSH-CAM single point, with a search for lower states, in our DFT code, 2 runs (48 atoms): 65 to 525 s each on 8 vCPUs (AMD EPYC, Intel Xeon).", "DD-RSH-CAM relaxation, with a search for lower states, in our DFT code, 5 runs (48 atoms): 177 to 1,256 s each on 8 vCPUs (AMD EPYC, Intel Xeon).", "DD-RSH-CAM band edges of the host in our DFT code (4 atoms): 6 s on 16 vCPUs (AMD EPYC).", "DD-RSH-CAM relaxation of the host's own cell in our DFT code (4 atoms): 11 s on 8 vCPUs (AMD EPYC).", "DD-RSH-CAM band edges of the host in our DFT code (4 atoms): 22 s on 8 vCPUs (Intel Xeon).", "HSE06 single point of a reference in our DFT code, 2 runs (1 atoms): 7 to 11 s each on 8 vCPUs (AMD EPYC).", "r²SCAN single point, with a search for lower states, in our DFT code, 4 runs (48 atoms): 24 to 63 s each on 8 vCPUs (AMD EPYC).", "r²SCAN single point of a reference in our DFT code, 2 runs (1 atoms): 2 to 3 s each on 8 vCPUs (AMD EPYC)."]}